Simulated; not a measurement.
{"series": "On the (110) face of a rutile difluoride, SiCl₂(CH₃)₂ hands one Cl to a metal atom, and leaves with one of the surface's halogen atoms", "what_changes": "the compound", "about": "These values are gathered from the members' own records, and the series may have further members that aren't given here. A pair of members is compared in the methods that have both. The methods disagree on it if two put it in opposite orders, each by more than any stated margin, and it's otherwise too close to tell if one is within that margin. Signs are counted likewise. A percentage is null where the mean size is within the margin. Agreement between methods doesn't show that they're right.", "quantities": [{"quantity": "the barrier from the lowest earlier minimum on the surface to the saddle, in eV", "methods_and_checks": ["A model of a step in thermal atomic layer etching. Materials and reagents are varied systematically, so this pair needn't be a known or workable etch. A star marks what is bound to the surface. Each gas is the one written molecule, though some would condense or form dimers, as those of Al and Ga do strongly. Plane-wave PAW DFT on slabs in the DFT code, with no zero-point terms. A learned potential proposed the structures, r²SCAN+rVV10 converged them, and any other method is a single point on those. This sort missed our check against the temperatures at which chlorosilanes begin to exchange Cl for F on fluoride powders, which tests only an order. Over 14 cases, the path's highest point over the free reagent in r²SCAN+rVV10 put 16 of 22 like pairs (73%) in the measured order, where the mark was 75% and chance gives 50%. No other reagent or sort of surface was tested. Si(CH₃)₄, which doesn't react, lay above SiCl₄ on 5 of the 5 fluorides that have both values, where the mark was 5 of 6. No single step's measured barrier was found. RPBE has no dispersion term, so can put a state that dispersion binds, as it does a large adsorbed molecule, far too high. The methods' agreement is therefore also counted without it. A search with twice the effort and another seed led DFT to a highest saddle or a product over 0.1 eV lower in 8 of 28 repeated cases (by up to 1.19 eV), and to another sort of outcome in 3. On bare oxides alone, it found a lower one in 4 of 7. "], "members": [{"member": "MgF₂", "note": "F* + SiCl₂(CH₃)₂ → Cl* + SiFCl(CH₃)₂. Si goes to a bridging F that isn't bonded to that Mg atom. Once the gas had left, the ligand moved to another atom.", "r²SCAN+rVV10": 0.9, "HSE06-D3(BJ)": 0.92, "rev-vdW-DF2": 0.85, "RPBE": 0.92, "ωB97M-V": 0.89}, {"member": "ZnF₂", "note": "F* + SiCl₂(CH₃)₂ → Cl* + SiFCl(CH₃)₂. Si goes to a bridging F that isn't bonded to that Zn atom.", "r²SCAN+rVV10": 0.89, "HSE06-D3(BJ)": 0.87, "rev-vdW-DF2": 0.81, "RPBE": 0.86, "ωB97M-V": 0.83}], "agreement": {"margin": 0.03, "all methods but RPBE": {"on_each_member's_sign": {"agree": 2, "disagree": 0}, "on_each_pair's_order": {"agree": 0, "disagree": 0, "too_close_to_tell": 1}}, "all methods": {"on_each_member's_sign": {"agree": 2, "disagree": 0}, "on_each_pair's_order": {"agree": 0, "disagree": 0, "too_close_to_tell": 1}}, "HSE06-D3(BJ) against r²SCAN+rVV10": {"on_each_member's_sign": {"agree": 2, "disagree": 0}, "on_each_pair's_order": {"agree": 0, "disagree": 0, "too_close_to_tell": 1}, "mean_difference": 0.0, "mean_absolute_difference_as_percent_of_the_mean_size": 2.2, "mean_absolute_difference_in_changes_between_members_as_percent_of_their_mean_size": null}, "rev-vdW-DF2 against r²SCAN+rVV10": {"on_each_member's_sign": {"agree": 2, "disagree": 0}, "on_each_pair's_order": {"agree": 0, "disagree": 0, "too_close_to_tell": 1}, "mean_difference": -0.065, "mean_absolute_difference_as_percent_of_the_mean_size": 7.3, "mean_absolute_difference_in_changes_between_members_as_percent_of_their_mean_size": null}, "ωB97M-V against r²SCAN+rVV10": {"on_each_member's_sign": {"agree": 2, "disagree": 0}, "on_each_pair's_order": {"agree": 0, "disagree": 0, "too_close_to_tell": 1}, "mean_difference": -0.035, "mean_absolute_difference_as_percent_of_the_mean_size": 3.9, "mean_absolute_difference_in_changes_between_members_as_percent_of_their_mean_size": null}, "RPBE against r²SCAN+rVV10": {"on_each_member's_sign": {"agree": 2, "disagree": 0}, "on_each_pair's_order": {"agree": 0, "disagree": 0, "too_close_to_tell": 1}, "mean_difference": -0.005, "mean_absolute_difference_as_percent_of_the_mean_size": 2.8, "mean_absolute_difference_in_changes_between_members_as_percent_of_their_mean_size": null}}}, {"quantity": "the largest rise on the whole way from the reactants to the products, any desorption included, in eV", "methods_and_checks": ["A model of a step in thermal atomic layer etching. Materials and reagents are varied systematically, so this pair needn't be a known or workable etch. A star marks what is bound to the surface. Each gas is the one written molecule, though some would condense or form dimers, as those of Al and Ga do strongly. Plane-wave PAW DFT on slabs in the DFT code, with no zero-point terms. A learned potential proposed the structures, r²SCAN+rVV10 converged them, and any other method is a single point on those. This sort missed our check against the temperatures at which chlorosilanes begin to exchange Cl for F on fluoride powders, which tests only an order. Over 14 cases, the path's highest point over the free reagent in r²SCAN+rVV10 put 16 of 22 like pairs (73%) in the measured order, where the mark was 75% and chance gives 50%. No other reagent or sort of surface was tested. Si(CH₃)₄, which doesn't react, lay above SiCl₄ on 5 of the 5 fluorides that have both values, where the mark was 5 of 6. No single step's measured barrier was found. RPBE has no dispersion term, so can put a state that dispersion binds, as it does a large adsorbed molecule, far too high. The methods' agreement is therefore also counted without it. A search with twice the effort and another seed led DFT to a highest saddle or a product over 0.1 eV lower in 8 of 28 repeated cases (by up to 1.19 eV), and to another sort of outcome in 3. On bare oxides alone, it found a lower one in 4 of 7. "], "members": [{"member": "MgF₂", "note": "F* + SiCl₂(CH₃)₂ → Cl* + SiFCl(CH₃)₂. Si goes to a bridging F that isn't bonded to that Mg atom. Once the gas had left, the ligand moved to another atom. In r²SCAN+rVV10 it is the leaving molecule's desorption (with any later settling of the surface), after the exchange, from the most strongly bound state that a separate search found, into which no path was calculated. Along the path alone it's 0.93 eV.", "r²SCAN+rVV10": 1.4, "HSE06-D3(BJ)": 1.41, "rev-vdW-DF2": 1.2, "RPBE": 0.92, "ωB97M-V": 1.37}, {"member": "ZnF₂", "note": "F* + SiCl₂(CH₃)₂ → Cl* + SiFCl(CH₃)₂. Si goes to a bridging F that isn't bonded to that Zn atom. In r²SCAN+rVV10 it is the leaving molecule's desorption (with any later settling of the surface), after the exchange, from the most strongly bound state that a separate search found, into which no path was calculated. Along the path alone it's 0.89 eV.", "r²SCAN+rVV10": 1.27, "HSE06-D3(BJ)": 1.19, "rev-vdW-DF2": 0.92, "RPBE": 0.99, "ωB97M-V": 1.16}], "agreement": {"margin": 0.03, "all methods but RPBE": {"on_each_member's_sign": {"agree": 2, "disagree": 0}, "on_each_pair's_order": {"agree": 1, "disagree": 0}}, "all methods": {"on_each_member's_sign": {"agree": 2, "disagree": 0}, "on_each_pair's_order": {"agree": 0, "disagree": 1}}, "HSE06-D3(BJ) against r²SCAN+rVV10": {"on_each_member's_sign": {"agree": 2, "disagree": 0}, "on_each_pair's_order": {"agree": 1, "disagree": 0}, "mean_difference": -0.035, "mean_absolute_difference_as_percent_of_the_mean_size": 3.4, "mean_absolute_difference_in_changes_between_members_as_percent_of_their_mean_size": 69.2}, "rev-vdW-DF2 against r²SCAN+rVV10": {"on_each_member's_sign": {"agree": 2, "disagree": 0}, "on_each_pair's_order": {"agree": 1, "disagree": 0}, "mean_difference": -0.275, "mean_absolute_difference_as_percent_of_the_mean_size": 20.6, "mean_absolute_difference_in_changes_between_members_as_percent_of_their_mean_size": 115.4}, "ωB97M-V against r²SCAN+rVV10": {"on_each_member's_sign": {"agree": 2, "disagree": 0}, "on_each_pair's_order": {"agree": 1, "disagree": 0}, "mean_difference": -0.07, "mean_absolute_difference_as_percent_of_the_mean_size": 5.2, "mean_absolute_difference_in_changes_between_members_as_percent_of_their_mean_size": 61.5}, "RPBE against r²SCAN+rVV10": {"on_each_member's_sign": {"agree": 2, "disagree": 0}, "on_each_pair's_order": {"agree": 0, "disagree": 1}, "mean_difference": -0.38, "mean_absolute_difference_as_percent_of_the_mean_size": 28.5, "mean_absolute_difference_in_changes_between_members_as_percent_of_their_mean_size": 153.8}}}, {"quantity": "the saddle's energy from the gas, in eV", "methods_and_checks": ["A model of a step in thermal atomic layer etching. Materials and reagents are varied systematically, so this pair needn't be a known or workable etch. A star marks what is bound to the surface. Each gas is the one written molecule, though some would condense or form dimers, as those of Al and Ga do strongly. Plane-wave PAW DFT on slabs in the DFT code, with no zero-point terms. A learned potential proposed the structures, r²SCAN+rVV10 converged them, and any other method is a single point on those. This sort missed our check against the temperatures at which chlorosilanes begin to exchange Cl for F on fluoride powders, which tests only an order. Over 14 cases, the path's highest point over the free reagent in r²SCAN+rVV10 put 16 of 22 like pairs (73%) in the measured order, where the mark was 75% and chance gives 50%. No other reagent or sort of surface was tested. Si(CH₃)₄, which doesn't react, lay above SiCl₄ on 5 of the 5 fluorides that have both values, where the mark was 5 of 6. No single step's measured barrier was found. RPBE has no dispersion term, so can put a state that dispersion binds, as it does a large adsorbed molecule, far too high. The methods' agreement is therefore also counted without it. A search with twice the effort and another seed led DFT to a highest saddle or a product over 0.1 eV lower in 8 of 28 repeated cases (by up to 1.19 eV), and to another sort of outcome in 3. On bare oxides alone, it found a lower one in 4 of 7. "], "members": [{"member": "MgF₂", "note": "F* + SiCl₂(CH₃)₂ → Cl* + SiFCl(CH₃)₂. Si goes to a bridging F that isn't bonded to that Mg atom. Once the gas had left, the ligand moved to another atom.", "r²SCAN+rVV10": -0.15, "HSE06-D3(BJ)": -0.18, "rev-vdW-DF2": -0.03, "RPBE": 0.89, "ωB97M-V": -0.15}, {"member": "ZnF₂", "note": "F* + SiCl₂(CH₃)₂ → Cl* + SiFCl(CH₃)₂. Si goes to a bridging F that isn't bonded to that Zn atom.", "r²SCAN+rVV10": -0.26, "HSE06-D3(BJ)": -0.18, "rev-vdW-DF2": -0.1, "RPBE": 0.99, "ωB97M-V": -0.23}], "agreement": {"margin": 0.03, "all methods but RPBE": {"on_each_member's_sign": {"agree": 1, "disagree": 0, "too_close_to_tell": 1}, "on_each_pair's_order": {"agree": 0, "disagree": 0, "too_close_to_tell": 1}}, "all methods": {"on_each_member's_sign": {"agree": 0, "disagree": 2}, "on_each_pair's_order": {"agree": 0, "disagree": 1}}, "HSE06-D3(BJ) against r²SCAN+rVV10": {"on_each_member's_sign": {"agree": 2, "disagree": 0}, "on_each_pair's_order": {"agree": 0, "disagree": 0, "too_close_to_tell": 1}, "mean_difference": 0.025, "mean_absolute_difference_as_percent_of_the_mean_size": 26.8, "mean_absolute_difference_in_changes_between_members_as_percent_of_their_mean_size": 100.0}, "rev-vdW-DF2 against r²SCAN+rVV10": {"on_each_member's_sign": {"agree": 1, "disagree": 0, "too_close_to_tell": 1}, "on_each_pair's_order": {"agree": 1, "disagree": 0}, "mean_difference": 0.14, "mean_absolute_difference_as_percent_of_the_mean_size": 68.3, "mean_absolute_difference_in_changes_between_members_as_percent_of_their_mean_size": 36.4}, "ωB97M-V against r²SCAN+rVV10": {"on_each_member's_sign": {"agree": 2, "disagree": 0}, "on_each_pair's_order": {"agree": 1, "disagree": 0}, "mean_difference": 0.015, "mean_absolute_difference_as_percent_of_the_mean_size": 7.3, "mean_absolute_difference_in_changes_between_members_as_percent_of_their_mean_size": 27.3}, "RPBE against r²SCAN+rVV10": {"on_each_member's_sign": {"agree": 0, "disagree": 2}, "on_each_pair's_order": {"agree": 0, "disagree": 1}, "mean_difference": 1.15, "mean_absolute_difference_as_percent_of_the_mean_size": 558.5, "mean_absolute_difference_in_changes_between_members_as_percent_of_their_mean_size": 190.9}}}, {"quantity": "the adsorption energy, in eV", "methods_and_checks": ["A model of a step in thermal atomic layer etching. Materials and reagents are varied systematically, so this pair needn't be a known or workable etch. A star marks what is bound to the surface. Each gas is the one written molecule, though some would condense or form dimers, as those of Al and Ga do strongly. Plane-wave PAW DFT on slabs in the DFT code, with no zero-point terms. A learned potential proposed the structures, r²SCAN+rVV10 converged them, and any other method is a single point on those. This sort missed our check against the temperatures at which chlorosilanes begin to exchange Cl for F on fluoride powders, which tests only an order. Over 14 cases, the path's highest point over the free reagent in r²SCAN+rVV10 put 16 of 22 like pairs (73%) in the measured order, where the mark was 75% and chance gives 50%. No other reagent or sort of surface was tested. Si(CH₃)₄, which doesn't react, lay above SiCl₄ on 5 of the 5 fluorides that have both values, where the mark was 5 of 6. No single step's measured barrier was found. RPBE has no dispersion term, so can put a state that dispersion binds, as it does a large adsorbed molecule, far too high. The methods' agreement is therefore also counted without it. A search with twice the effort and another seed led DFT to a highest saddle or a product over 0.1 eV lower in 8 of 28 repeated cases (by up to 1.19 eV), and to another sort of outcome in 3. On bare oxides alone, it found a lower one in 4 of 7. "], "members": [{"member": "MgF₂", "note": "F* + SiCl₂(CH₃)₂ → Cl* + SiFCl(CH₃)₂. Once the gas had left, the ligand moved to another atom.", "r²SCAN+rVV10": -1.05, "HSE06-D3(BJ)": -1.1, "rev-vdW-DF2": -0.88, "RPBE": -0.02, "ωB97M-V": -1.03}, {"member": "ZnF₂", "note": "F* + SiCl₂(CH₃)₂ → Cl* + SiFCl(CH₃)₂.", "r²SCAN+rVV10": -1.15, "HSE06-D3(BJ)": -1.05, "rev-vdW-DF2": -0.91, "RPBE": 0.13, "ωB97M-V": -1.06}], "agreement": {"margin": 0.03, "all methods but RPBE": {"on_each_member's_sign": {"agree": 2, "disagree": 0}, "on_each_pair's_order": {"agree": 0, "disagree": 1}}, "all methods": {"on_each_member's_sign": {"agree": 0, "disagree": 1, "too_close_to_tell": 1}, "on_each_pair's_order": {"agree": 0, "disagree": 1}}, "HSE06-D3(BJ) against r²SCAN+rVV10": {"on_each_member's_sign": {"agree": 2, "disagree": 0}, "on_each_pair's_order": {"agree": 0, "disagree": 1}, "mean_difference": 0.025, "mean_absolute_difference_as_percent_of_the_mean_size": 6.8, "mean_absolute_difference_in_changes_between_members_as_percent_of_their_mean_size": 150.0}, "rev-vdW-DF2 against r²SCAN+rVV10": {"on_each_member's_sign": {"agree": 2, "disagree": 0}, "on_each_pair's_order": {"agree": 0, "disagree": 0, "too_close_to_tell": 1}, "mean_difference": 0.205, "mean_absolute_difference_as_percent_of_the_mean_size": 18.6, "mean_absolute_difference_in_changes_between_members_as_percent_of_their_mean_size": 70.0}, "ωB97M-V against r²SCAN+rVV10": {"on_each_member's_sign": {"agree": 2, "disagree": 0}, "on_each_pair's_order": {"agree": 0, "disagree": 0, "too_close_to_tell": 1}, "mean_difference": 0.055, "mean_absolute_difference_as_percent_of_the_mean_size": 5.0, "mean_absolute_difference_in_changes_between_members_as_percent_of_their_mean_size": 70.0}, "RPBE against r²SCAN+rVV10": {"on_each_member's_sign": {"agree": 0, "disagree": 1, "too_close_to_tell": 1}, "on_each_pair's_order": {"agree": 0, "disagree": 1}, "mean_difference": 1.15, "mean_absolute_difference_as_percent_of_the_mean_size": 105.0, "mean_absolute_difference_in_changes_between_members_as_percent_of_their_mean_size": 250.0}}}, {"quantity": "the reaction energy, in eV", "methods_and_checks": ["A model of a step in thermal atomic layer etching. Materials and reagents are varied systematically, so this pair needn't be a known or workable etch. A star marks what is bound to the surface. Each gas is the one written molecule, though some would condense or form dimers, as those of Al and Ga do strongly. Plane-wave PAW DFT on slabs in the DFT code, with no zero-point terms. A learned potential proposed the structures, r²SCAN+rVV10 converged them, and any other method is a single point on those. This sort missed our check against the temperatures at which chlorosilanes begin to exchange Cl for F on fluoride powders, which tests only an order. Over 14 cases, the path's highest point over the free reagent in r²SCAN+rVV10 put 16 of 22 like pairs (73%) in the measured order, where the mark was 75% and chance gives 50%. No other reagent or sort of surface was tested. Si(CH₃)₄, which doesn't react, lay above SiCl₄ on 5 of the 5 fluorides that have both values, where the mark was 5 of 6. No single step's measured barrier was found. RPBE has no dispersion term, so can put a state that dispersion binds, as it does a large adsorbed molecule, far too high. The methods' agreement is therefore also counted without it. A search with twice the effort and another seed led DFT to a highest saddle or a product over 0.1 eV lower in 8 of 28 repeated cases (by up to 1.19 eV), and to another sort of outcome in 3. On bare oxides alone, it found a lower one in 4 of 7. "], "members": [{"member": "MgF₂", "note": "F* + SiCl₂(CH₃)₂ → Cl* + SiFCl(CH₃)₂. Once the gas had left, the ligand moved to another atom. A first search with the ligand held on the reacting atom put it 0.5 eV higher in r²SCAN+rVV10.", "r²SCAN+rVV10": -0.12, "HSE06-D3(BJ)": -0.15, "rev-vdW-DF2": -0.01, "RPBE": 0.12, "ωB97M-V": -0.13}, {"member": "ZnF₂", "note": "F* + SiCl₂(CH₃)₂ → Cl* + SiFCl(CH₃)₂.", "r²SCAN+rVV10": -0.73, "HSE06-D3(BJ)": -0.67, "rev-vdW-DF2": -0.71, "RPBE": -0.49, "ωB97M-V": -0.75}], "agreement": {"margin": 0.03, "all methods but RPBE": {"on_each_member's_sign": {"agree": 1, "disagree": 0, "too_close_to_tell": 1}, "on_each_pair's_order": {"agree": 1, "disagree": 0}}, "all methods": {"on_each_member's_sign": {"agree": 1, "disagree": 1}, "on_each_pair's_order": {"agree": 1, "disagree": 0}}, "HSE06-D3(BJ) against r²SCAN+rVV10": {"on_each_member's_sign": {"agree": 2, "disagree": 0}, "on_each_pair's_order": {"agree": 1, "disagree": 0}, "mean_difference": 0.015, "mean_absolute_difference_as_percent_of_the_mean_size": 10.6, "mean_absolute_difference_in_changes_between_members_as_percent_of_their_mean_size": 14.8}, "rev-vdW-DF2 against r²SCAN+rVV10": {"on_each_member's_sign": {"agree": 1, "disagree": 0, "too_close_to_tell": 1}, "on_each_pair's_order": {"agree": 1, "disagree": 0}, "mean_difference": 0.065, "mean_absolute_difference_as_percent_of_the_mean_size": 15.3, "mean_absolute_difference_in_changes_between_members_as_percent_of_their_mean_size": 14.8}, "ωB97M-V against r²SCAN+rVV10": {"on_each_member's_sign": {"agree": 2, "disagree": 0}, "on_each_pair's_order": {"agree": 1, "disagree": 0}, "mean_difference": -0.015, "mean_absolute_difference_as_percent_of_the_mean_size": 3.5, "mean_absolute_difference_in_changes_between_members_as_percent_of_their_mean_size": 1.6}, "RPBE against r²SCAN+rVV10": {"on_each_member's_sign": {"agree": 1, "disagree": 1}, "on_each_pair's_order": {"agree": 1, "disagree": 0}, "mean_difference": 0.24, "mean_absolute_difference_as_percent_of_the_mean_size": 56.5, "mean_absolute_difference_in_changes_between_members_as_percent_of_their_mean_size": 0.0}}}]}